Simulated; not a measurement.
{"formula": "Nb2CoPt5", "space_group": "Amm2", "property": "magnetic ground state among collinear orders", "method": {"name": "r²SCAN", "program": "dft", "known_error": "On metals of V to Ni other than oxides and halides in our tests, it told rightly whether a magnet has a net moment or is an antiferromagnet in 82 of 96, made strong magnets' net moments 14% too large on average, and gave moments to 13 of 22 that have no magnetic order. Its competing phases and elements may have used any of our builds. Put on one zero, their energies agreed within 0.13 meV per atom in nine of ten, but about one magnetic run in fifty ended in another state."}, "notes": ["The moments are spins alone, and a site's is that within a sphere whose radius is about 0.4 of its atom's shortest bond.", "A label such as Nb1 counts that element's sites, in the structure's order.", "The values with spin–orbit coupling rest on a further run, with no atom moved and the spins started along c. All the others leave it out.", "r²SCAN puts the magnetic metals Cr, Fe and Co too low in energy beside many of their compounds, so one that has been made can seem unstable, most of all where that element is among its competing phases.", "Plain r²SCAN's moments in the antiferromagnetic metals that we tested were about right where the measured ones are large, but 1 to 2 μB too high where those are about 2 μB or less. Plain r²SCAN also gives moments, small or large, to many metals that have no magnetic order."], "caution": "Some of these results are doubtful; see the notes after them.", "structure": {"cell": {"a": 4.586, "b": 5.526, "c": 9.615}, "sites": [["Nb", "2a", 0, 0, 0], ["Nb", "2b", 0.5, 0, 0.3341], ["Co", "2a", 0, 0, 0.5076], ["Pt", "2b", 0.5, 0, 0.8357], ["Pt", "4d", 0, 0.2437, 0.2542], ["Pt", "4e", 0.5, 0.2438, 0.5791]], "relaxed_in": "r²SCAN", "starting_structure": "a calculated one from the Open Quantum Materials Database"}, "values": {"magnetic_order": "antiferromagnetic", "kind_of_order_is_decided_in_this_method": true, "net_moment_μB_per_formula_unit": 0.0, "site_moments_μB": {"Nb1": [0.1, -0.1], "Co": [1.9, -1.9], "Pt2": [0.04, -0.04]}, "with_spin_orbit": {"sizes_of_spin_moments_μB": {"Co": 1.9}}, "without_it_on_the_same_k_points": {"sizes_of_spin_moments_μB": {"Co": 1.91}}, "list_of_orders": [{"order": "the ground state's order (spins opposed in all of the Co–Co pairs at 4.59 Å and 2/3 at 5.53 Å)", "energy_meV_per_magnetic_atom": -7.5}, {"order": "spins opposed in none of the Co–Co pairs at 4.59 Å and 2/3 at 5.53 Å", "energy_meV_per_magnetic_atom": -3.2}, {"order": "parallel spins", "energy_meV_per_magnetic_atom": 0}, {"order": "spins opposed in all of the Co–Co pairs at 4.59 Å and none at 5.53 Å", "energy_meV_per_magnetic_atom": 26}]}, "ground_state": {"method": "r²SCAN", "program": "dft", "energy_above_hull_meV_per_atom": 33}, "notes_on_the_results": {"notes": ["By their coarse meshes of k-points, the list's energies can be several meV off.", "Spins are opposed in all of the Co–Co pairs at 4.59 Å and in none at 5.53 Å. The spins form alternating (102) layers, 3.3 Å apart.", "This is the lowest state found from eight collinear starts. The list's distances and energies, per Co, are from rougher runs with fewer k-points, on the structure relaxed from parallel spins. With the two compared states relaxed and with the full k-points, this state lies 5.5 meV per Co below parallel spins. The list leaves out further states, from +12.6 up."]}}